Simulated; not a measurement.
{"formula": "Ca5MgTe6", "space_group": "C2/m", "property": "point defect", "of": {"defect": "Li on Mg's site"}, "method": {"name": "DD-RSH-CAM supercell at one k-point, with the atoms held where r²SCAN+rVV10 left them after a search in PBEsol, and corrected for its size", "program": "VASP 6.6.1, with our DFT code for the band gap and the permittivities, and pydefect 0.10.1 for the correction", "known_error": "Four deep acceptors' levels were 0.4 to 1.2 eV deeper than measured."}, "notes": ["Charges from +1 to −1 were calculated, in a supercell of 48 atoms whose images lie 11.8 Å apart. There, at one mean-value k-point, away from Γ, VASP relaxed nine defect structures with PBEsol, and then, with r²SCAN+rVV10, the best at each charge that the defect held. A relaxation stops, often at its first step in the second functional, once it is predicted to gain under 4 meV more in the first or 8 meV in the second, and that gain is counted. One that runs out of steps may have up to 50 meV left. The size correction (after Kumagai and Oba) uses a static permittivity of 13.2 to 13.5 by axis.", "Only the nearest neighbours are listed, so longer bonds may be left out.", "A shallow level's depth isn't the hybrid's own, since the model takes its mass and permittivity from the study in r²SCAN.", "The remaining notes are on the crystal's structure and ground state.", "The gap in r²SCAN+rVV10 is typically 20 to 30% too narrow, by our tests.", "With spin–orbit coupling a gap in r²SCAN+rVV10 is usually too narrow, so it needn't be nearer the real one than the gap without."], "caution": "Some of these results are doubtful; see the notes after them.", "values": {"host_band_gap_eV": 2.78, "stable_charges": [0, -1], "transition_levels": [{"charges": "0/-1", "above_valence_band_eV": 0.04, "below_conduction_band_eV": 2.74, "kind": "shallow acceptor"}]}, "structure": {"cell": {"a": 7.693, "b": 13.328, "c": 7.691, "beta": 109.49}, "sites": [["Ca", "2a", 0, 0, 0], ["Ca", "4g", 0, 0.3307, 0], ["Ca", "4h", 0, 0.166, 0.5], ["Mg", "2d", 0, 0.5, 0.5], ["Te", "4i", 0.2592, 0, 0.7438], ["Te", "8j", 0.2425, 0.3384, 0.7435]], "relaxed_in": "r²SCAN+rVV10", "starting_structure": "a calculated one from the Alexandria database"}, "ground_state": {"method": "r²SCAN+rVV10", "program": "our DFT code", "energy_above_hull_meV_per_atom": 21, "magnetic_order": "none"}, "repeats": [{"of": "the study of a defect in DD-RSH-CAM", "report": ["Our DFT code repeated one DD-RSH-CAM run for each charge that counts, on the structure that was picked from VASP's runs, with its own PAW files. Counting from the valence-band top, it has (0/−1) shallow, about 0.036 eV from the valence-band top by a hydrogen-like model (shallow, about 0.036 eV from the valence-band top by a hydrogen-like model). VASP's values are in brackets. Any hydrogen-like estimate comes from our DFT code's own mass. The gap, the step from the supercell's k-point to the true valence-band top and the permittivity weren't repeated. Our DFT code's orbitals weren't examined, so VASP's runs decide which states count. A shallow level is a hydrogen-like estimate, and the search for a deeper state wasn't repeated.", "VASP finds no donor level, and the states that our DFT code repeated give none.", "The repeat doesn't remove any doubt that the notes give."], "run_times": {"this_calculation": ["Our DFT code, DD-RSH-CAM single point, 3 runs (48 atoms, 1 k-point): from 5.3 min (charged cell) to 11 min on 16 vCPUs, summing to 24 min.", "pydefect, finite-size charge corrections, 2 runs: 2 s each on 4 vCPUs (Intel Xeon).", "Our DFT code, r²SCAN+rVV10 single point with band energies (12 atoms, 4×4×4 k-mesh, bands at 26 k-points): 16 s on 16 vCPUs (Intel Xeon).", "Together these used 6.5 vCPU-hours."]}}], "notes_on_the_results": {"notes": ["VASP then ran DD-RSH-CAM on three of the defect's structures and on the perfect cell, with the atoms held. Those are the states that were stable in r²SCAN or might become so, and the hybrid hasn't tested any other charge. The valence-band top is the perfect cell's highest level, moved by r²SCAN's step from its k-point to the true top, and the gap of 2.8 eV is DD-RSH-CAM's by our DFT code. These values leave out spin–orbit coupling, which narrows the ground state's gap by 0.27 eV. DD-RSH-CAM's share of exact exchange falls from 100% at short range to 16% at long range, which is the inverse of the crystal's electronic permittivity, and is half way between at 0.4 Å.", "As the Fermi level rises through the gap, the defect's charge goes from 0 to −1. (0/−1) is shallow: no deeper state of its hole was found, and a hydrogen-like model with a calculated band mass of 0.48 free-electron masses binds it by roughly 0.036 eV. No positive state was found to be stable in the gap (though the crossing (+1/−1) lies only 0.05 eV inside the valence band).", "Counting from the valence-band top, the study from r²SCAN+rVV10's energies, in HSE06's gap of 2.4 eV, has (0/−1) shallow, about 0.036 eV from the valence-band top by a hydrogen-like model.", "At a charge of −1, it has 6 Te at 3.11 to 3.14 Å, where Mg had 6 Te at 3.05 Å.", "In DD-RSH-CAM some of the charge is in a band at a charge of 0, so that state is left out.", "These further numbers aren't settled. A state at a charge of 0 isn't counted, since some of the charge is in a band. If it is counted, then by DD-RSH-CAM's own states, at +1, 0 and −1, (0/−1) lies 0.16 eV above the valence-band top. The energy of so spread a hole depends on the cell. At its one k-point, the perfect crystal's highest filled level lies 0.22 eV below the valence-band top, and the hole gains up to 0.26 eV by exchange with itself."]}, "run_times": {"this_property": ["Our DFT code, r²SCAN DFPT permittivity and Born charges with their ground state (12 atoms, 36 k-points, further k-points of its own for the field's response): 39 s on 16 vCPUs (AMD EPYC).", "Our DFT code, RPA@r²SCAN dielectric matrix at one q-point with its ground state (12 atoms, 1 k-point, 1,551 empty bands, 150 eV screening cutoff): 54 s on 16 vCPUs (Intel Xeon).", "Our DFT code, DD-RSH-CAM single point (12 atoms, 3×3×3 k-mesh): 1.9 min on 16 vCPUs (Intel Xeon).", "Our DFT code, DD-RSH-CAM's screened stand-in single point with band energies, 2 runs (12 atoms, 3×3×3 k-mesh): 2.5 min (bands at 3 k-points) and 3.1 min (bands at 1 k-point) on 16 vCPUs (Intel Xeon).", "Our DFT code, r²SCAN single point, 2 runs (12 atoms): 12 s (3×3×3 k-mesh) and 20 s (5×5×5 k-mesh) on 4 vCPUs (AMD EPYC).", "Our DFT code, r²SCAN single point with band energies (12 atoms, 3×3×3 k-mesh, bands at 73 k-points): 13 s on 16 vCPUs (AMD EPYC).", "Our DFT code, r²SCAN single point with band energies, 2 runs (12 atoms, 3×3×3 k-mesh): 17 s (bands at 23 k-points) and 18 s (bands at 32 k-points) on 4 vCPUs (AMD EPYC).", "Our DFT code, HSE06 single point with band energies, 2 runs (12 atoms, 3×3×3 k-mesh): 82 s (bands at 1 k-point) and 2.7 min (bands at 3 k-points) on 16 vCPUs (AMD EPYC).", "Our DFT code, r²SCAN single point with band energies (12 atoms, 4×4×4 k-mesh, bands at 4 k-points): 11 s on 4 vCPUs (AMD EPYC).", "Our DFT code, r²SCAN DFPT Γ-point phonons, permittivity and Born charges with their ground state (12 atoms, 36 k-points, further k-points of its own for the field's response): 73 s on 16 vCPUs (AMD EPYC).", "pydefect, finite-size charge corrections, 13 runs: 2 to 3 s each on 4 vCPUs, summing to 28 s.", "Its runs, timed or not, include those on the perfect crystal, and the semilocal search for the defect's structures."]}}